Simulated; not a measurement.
{"formula": "Mg3Fe2O7", "space_group": "Cmc2_1", "property": "surface energy and band edges", "of": {"face": "(0 0 1)", "terminations": ["2 O, with Mg at 0.61 Å beneath it as cut", "2 O, with 2 Mg at 0.44 Å beneath it as cut"]}, "method": {"name": "r²SCAN+U (U = 2.5 eV on Fe) on a slab", "program": "dft"}, "notes": ["The cut breaks 16.1 Mg–O (2.10 to 2.47 Å) and 9.2 Fe–O (2.01 to 2.12 Å) bonds per nm², for the two new faces together.", "The slab's two sides differ, so its energy and stress are their means, and any pair of numbers is in the order of the terminations.", "With a U, the d or f electrons at a face may have several states, and no other was sought.", "The slab is bare and stoichiometric. A learned potential (PET-OMat) chose its cut.", "The remaining notes are on the crystal's structure and ground state.", "In our tests on oxides, the gap in r²SCAN with a U missed measured ones by 0.5 eV on average, and was about as often too wide as too narrow.", "r²SCAN+U can choose the wrong magnetic order, or give one to a crystal that really has none."], "caution": "Some of these results are doubtful; see the notes after them.", "values": {"mean_surface_energy_J_per_m2": null, "ionisation_energy_eV": null, "electron_affinity_eV": null}, "structure": {"cell": {"a": 17.212, "b": 5.037, "c": 5.397}, "sites": [["Mg", "4a", 0, 0.2392, 0], ["Mg", "8b", 0.1912, 0.2436, 0.1574], ["Fe", "8b", 0.1047, 0.248, 0.579], ["O", "4a", 0, 0.378, 0.6278], ["O", "8b", 0.0783, 0.0613, 0.2384], ["O", "8b", 0.1324, 0.4535, 0.8868], ["O", "8b", 0.2056, 0.129, 0.528]], "relaxed_in": "r²SCAN+U (U = 2.5 eV on Fe)", "starting_structure": "a calculated one from the Alexandria database", "slab": {"atoms": 144, "thickness_A": 16.2, "surface_cell": {"a": 8.97, "b": 10.07, "gamma": 73.7}}}, "ground_state": {"method": "r²SCAN+U", "program": "dft", "energy_above_hull_meV_per_atom": 103, "magnetic_order": "antiferromagnetic"}, "notes_on_the_results": {"notes": ["As cut, the slab has an electric field inside, from a polar cut or from charge that passes between its sides, and it wasn't relaxed. Another termination of this face needn't have one. Such a field tilts a slab's levels, and makes its energy depend on its thickness. So its figures are unreliable, and none is given as a value."], "on_the_method": {"known_error": "None applies, since it gives no value."}}, "run_times": {"this_property": ["The learned potential PET-OMat, first guess at the structure, which DFT may not use (48 atoms): 10 s on 4 vCPUs (AMD EPYC).", "The learned potential PET-OMat, screening and relaxations of candidate slabs, 6 runs: from 18 s (at most 96 atoms) to 8.6 min (at most 200 atoms, 1 face) on 16 vCPUs, summing to 24 min.", "r²SCAN+U single point, 20 runs (spin-polarised): from 39 s (48 atoms, 96 k-points) to 37 min (240 atoms, 9 k-points, cell with vacuum) on 16 vCPUs, summing to 2.9 h.", "r²SCAN+U single point, 6 runs (spin-polarised, cell with vacuum): from 19 min (144 atoms, 66 k-points) to 55 min (240 atoms, 36 k-points) on 32 vCPUs (Intel Xeon), summing to 3.5 h.", "r²SCAN+U relaxation in a fixed cell, 11 runs (spin-polarised): from 4.1 min (48 atoms, 72 k-points, 5 steps) to 27 min (144 atoms, 9 k-points, cell with vacuum, 8 steps) on 16 vCPUs, summing to 1.9 h.", "r²SCAN+U relaxation in a fixed cell, 4 runs (spin-polarised): from 12 min (48 atoms, 540 k-points, 7 steps) to 51 min (240 atoms, 16 k-points, cell with vacuum, 8 steps) on 32 vCPUs (Intel Xeon), summing to 1.8 h.", "r²SCAN+U single point with band energies, 2 runs (spin-polarised, cell with vacuum): 47 min (144 atoms, 66 k-points, bands at 22 k-points) and 51 min (240 atoms, 36 k-points, bands at 14 k-points) on 32 vCPUs (Intel Xeon).", "r²SCAN+U single point with band energies, 4 runs (spin-polarised): from 18 s (48 atoms, 16 k-points, bands at 1 k-point) to 10 min (144 atoms, 24 k-points, bands at 29 k-points, cell with vacuum) on 16 vCPUs, summing to 18 min.", "HSE06 single point with band energies (48 atoms, 16 k-points, bands at 1 k-point, spin-polarised): 2.4 min on 32 vCPUs (Intel Xeon).", "HSE06 single point, with its SCF unconverged, 2 runs (96 atoms, spin-polarised, cell with vacuum): 38 min (8 k-points) and 43 min (6 k-points) on 32 vCPUs (Intel Xeon).", "HSE06 single point, unfinished (96 atoms, 8 k-points, spin-polarised, cell with vacuum): 19 h on 32 vCPUs (Intel Xeon).", "HSE06 single point, 2 runs (96 atoms, 6 k-points, spin-polarised, cell with vacuum): 3.0 to 3.5 h each on 32 vCPUs (Intel Xeon).", "Together these used 1160 vCPU-hours.", "These runs were for 6 cuts of its faces together."]}}